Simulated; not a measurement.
{"formula": "ScHf2Ga9", "space_group": "P4/mmm", "property": "orbital make-up of the electronic states", "method": {"name": "r²SCAN, with Löwdin's projections of the states", "program": "our DFT code", "known_error": "In our tests on 61 crystals, our DFT code and VASP agreed within 0.05 eV on a centre and 1 point on a share nine times in ten, but another choice of orbitals often changes a share by 10 to 60% of itself, and typically moves a centre by 0.1 eV, or by 0.3 for an early metal's d and 0.7 for a metal's p."}, "notes": ["Our DFT code projects the states on free atoms' orbitals, made orthogonal by Löwdin's method, and our own script averages over energy, so counts and shares are approximate.", "A shell's centre is the mean energy of the middle 80% of its filled states, over all its element's atoms, and its marks are the means around their 10% and 90% points. Its count includes its share of the bonds, so a formally empty shell has one too.", "Energies are from the Fermi level, and states are counted down to −17 eV. A shell may have gaps between its marks, so its centre is a mean and needn't be a level. Weight in a distant band can pull a mark far out, and the centre too.", "Densities of states are of both spins, and are converged to about 5%, except beside narrow peaks and in dips. Those at the Fermi level are averaged over about 0.1 eV, so beside a steep edge they take in its tail.", "The rest of the states lies in shells that aren't named, such as most elements' outer s, or in no orbital, as between the atoms. Most metals' empty p shells aren't projected on, so their neighbours' counts and shares take in part of that weight.", "The d shell of Sc is wide enough to take in part of the neighbours' states, so its weight in the filled states and at the Fermi level can be too high.", "These states are calculated without spin–orbit coupling, which would split Hf 5d."], "values": {"filled_shells": {"Sc 3d": {"electrons_per_atom": 2.1, "centre_eV": -2.51, "lower_mark_eV": -6.5, "upper_mark_eV": -0.6}, "Hf 5d": {"electrons_per_atom": 3.3, "centre_eV": -3.18, "lower_mark_eV": -7.3, "upper_mark_eV": -0.8}, "Ga 4s": {"electrons_per_atom": 1.1, "centre_eV": -6.78, "lower_mark_eV": -10.6, "upper_mark_eV": -2.0}, "Ga 4p": {"electrons_per_atom": 2.0, "centre_eV": -4.32, "lower_mark_eV": -9.2, "upper_mark_eV": -1.2}}, "states_at_the_fermi_level_per_eV_per_atom": 0.29, "mean_states_per_eV_per_atom_in_ranges_from_the_fermi_level": {"−1.5 to 0 eV": 0.29, "−0.3 to 0 eV": 0.26, "0 to 0.3 eV": 0.35, "0 to 1.5 eV": 0.44}, "shares_at_the_fermi_level_percent": {"Ga 4p": 41, "Hf 5d": 23, "Ga 4s": 21, "Sc 3d": 10, "the rest": 5}, "states_at_the_fermi_level_per_eV_per_atom_of_its_element": {"Sc 3d": 0.34, "Hf 5d": 0.39, "Ga 4s": 0.082, "Ga 4p": 0.16}}, "structure": {"cell": {"a": 4.063, "c": 12.201}, "sites": [["Sc", "1a", 0, 0, 0], ["Hf", "2g", 0, 0, 0.3342], ["Ga", "1c", 0.5, 0.5, 0], ["Ga", "2e", 0, 0.5, 0.5], ["Ga", "2h", 0.5, 0.5, 0.3326], ["Ga", "4i", 0, 0.5, 0.1658]], "relaxed_in": "r²SCAN", "starting_structure": "a calculated one from the Alexandria database"}, "ground_state": {"method": "r²SCAN", "program": "our DFT code", "energy_above_hull_meV_per_atom": 24, "magnetic_order": "none"}, "notes_on_the_results": {"notes": ["Within 1.5 eV of the Fermi level the density of states, per eV and atom and averaged over about 0.1 eV, is highest (0.57) at +1.45 eV. Within 1.5 eV of the Fermi level it is lowest (0.24) at −0.15 eV."]}, "run_times": {"this_property": ["Our DFT code, r²SCAN single point with density of states (12 atoms, 243 k-points, 1,536-point k-mesh for the density of states): 26 s on 16 vCPUs (AMD EPYC)."]}}